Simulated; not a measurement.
{"formula": "SrSnTe2", "space_group": "P4/mmm", "property": "Seebeck coefficient against doping and temperature", "of": {"carriers": "holes"}, "method": {"name": "Boltzmann equation at a constant relaxation time, on r²SCAN's bands with spin–orbit coupling and without rVV10", "program": "The DFT code and BoltzTraP2 26.3.1", "known_error": "In our tests on 18 doped crystals with gaps under 1 eV in r²SCAN, it missed 76 measured coefficients by 24 μV/K in the median, and nine in ten by under 100."}, "notes": ["BoltzTraP2 interpolated the bands from 241 k-points that symmetry leaves distinct, and misses further points near the edges by about 1 meV.", "The undoped values hang on the gap, and the coefficient above all on the assumption that electrons and holes have the same relaxation time. At 300 K they hold only for a perfect crystal, since a real one's defects can outnumber so few carriers.", "Each mass is that of one parabolic band with as many holes and the same conductivity or Seebeck coefficient. Those are of the holes alone, and count the undoped crystal's own among them.", "The values without an axis are for grains of all orientations side by side.", "While one sign of carrier conducts, the coefficient depends on how the relaxation time changes with energy, and not on its length. The second set of values has scattering in proportion to the density of states, which in doped crystals missed measurements by more, nearly always falling short, and sometimes had the wrong sign.", "Doping only moves the Fermi level in the static crystal's bands, which is crude at 10²¹ per cm³. Phonon drag and polarons are left out, and whether the crystal can be so doped or so heated isn't calculated.", "The remaining notes are on the crystal's structure and ground state.", "The ground state's two gaps alone don't show whether spin–orbit coupling has inverted the bands.", "Without spin–orbit coupling, a narrow gap in r²SCAN+rVV10 of a compound of Sb, Te, Hg or Tl can be too wide as well as too narrow.", "With spin–orbit coupling a gap in r²SCAN+rVV10 is usually too narrow, unless the bands are inverted, so it needn't be nearer the real one than the gap without."], "caution": "Some of these results are doubtful; see the notes after them.", "structure": {"cell": {"a": 4.605, "c": 6.525}, "sites": [["Sr", "1a", 0, 0, 0], ["Sn", "1d", 0.5, 0.5, 0.5], ["Te", "1b", 0, 0, 0.5], ["Te", "1c", 0.5, 0.5, 0]], "relaxed_in": "r²SCAN+rVV10", "starting_structure": "a calculated one from the Open Quantum Materials Database"}, "values": {"net_doping_per_cm3": [1e+18, 1e+19, 1e+20, 1e+21], "seebeck_coefficient_microvolt_per_K": {"300 K": [225, 96, 81, null], "600 K": [344, 222, 146, null], "900 K": [133, 305, 203, 98]}, "seebeck_coefficient_with_scattering_by_density_of_states_microvolt_per_K": {"300 K": [158, 25, -3, null], "600 K": [238, 85, -4, null], "900 K": [125, 143, 26, 6]}, "seebeck_coefficient_by_axis_microvolt_per_K": {"a": {"300 K": [227, 101, 85, null], "600 K": [356, 230, 146, null], "900 K": [173, 314, 200, 92]}, "c": {"300 K": [218, 82, 56, null], "600 K": [299, 186, 142, null], "900 K": [-1, 266, 214, 124]}}, "conductivity_over_relaxation_time_1e18_per_ohm_m_s": {"300 K": [0.35, 2.7, 17, null], "600 K": [0.27, 2.2, 16, null], "900 K": [0.68, 1.8, 14, 91]}, "conductivity_over_relaxation_time_by_axis_1e18_per_ohm_m_s": {"a": {"300 K": [0.4, 3.1, 22, null], "600 K": [0.32, 2.6, 20, null], "900 K": [0.78, 2.2, 17, 110]}, "c": {"300 K": [0.26, 1.8, 6.3, null], "600 K": [0.18, 1.3, 6.6, null], "900 K": [0.47, 1.0, 6.6, 55]}}, "undoped_seebeck_coefficient_microvolt_per_K": {"300 K": 113, "600 K": 77, "900 K": 45}, "undoped_seebeck_coefficient_with_scattering_by_density_of_states_microvolt_per_K": {"300 K": 210, "600 K": 140, "900 K": 89}, "undoped_seebeck_coefficient_by_axis_microvolt_per_K": {"a": {"300 K": 148, "600 K": 117, "900 K": 90}, "c": {"300 K": 23, "600 K": -37, "900 K": -93}}, "undoped_conductivity_over_relaxation_time_1e18_per_ohm_m_s": {"300 K": 0.0013, "600 K": 0.097, "900 K": 0.64}, "undoped_conductivity_over_relaxation_time_by_axis_1e18_per_ohm_m_s": {"a": {"300 K": 0.0014, "600 K": 0.11, "900 K": 0.72}, "c": {"300 K": 0.0011, "600 K": 0.076, "900 K": 0.47}}, "undoped_carriers_of_each_sign_per_cm3": {"300 K": 2100000000000000.0, "600 K": 2.2e+17, "900 K": 2e+18}, "fermi_level_below_the_valence_band_top_eV": {"300 K": [0.0, 0.11, 0.27, null], "600 K": [-0.07, 0.06, 0.24, null], "900 K": [-0.14, -0.02, 0.19, 0.48]}, "conductivity_mass_in_electron_masses": {"300 K": [0.08, 0.11, 0.17, null], "600 K": [0.11, 0.13, 0.18, null], "900 K": [0.16, 0.16, 0.2, 0.31]}, "seebeck_mass_in_electron_masses": {"300 K": [0.12, 0.16, 0.61, null], "600 K": [0.21, 0.27, 0.63, null], "900 K": [0.41, 0.45, 0.71, 1.2]}, "highest_power_factor_over_relaxation_time_1e10_W_per_m_K2_s": {"300 K": 14, "600 K": 44, "900 K": 88}, "doping_at_that_power_factor_per_cm3": {"300 K": 4e+20, "600 K": 4e+20, "900 K": 1e+21}, "seebeck_coefficient_at_that_power_factor_microvolt_per_K": {"300 K": 53, "600 K": 94, "900 K": 98}, "with_a_coefficient_of_at_least_100_microvolt_per_K": {"highest_power_factor_over_relaxation_time_1e10_W_per_m_K2_s": {"300 K": 2.4, "600 K": 44, "900 K": 88}, "doping_at_that_power_factor_per_cm3": {"300 K": 9e+18, "600 K": 3e+20, "900 K": 9e+20}, "seebeck_coefficient_at_that_power_factor_microvolt_per_K": {"300 K": 101, "600 K": 101, "900 K": 101}}, "gap_of_these_bands_eV": 0.34}, "ground_state": {"method": "r²SCAN+rVV10", "program": "dft", "energy_above_hull_meV_per_atom": 32, "magnetic_order": "none"}, "notes_on_the_results": {"notes": ["The undoped crystal's own electrons and holes change the coefficient by 10 μV/K or more up to 10¹⁸ per cm³ at 600 K and up to 10¹⁹ at 900 K, and the second set's often at heavier doping and lower temperature too. Those values hang on the gap, and on giving electrons and holes the same relaxation time. r²SCAN usually makes a gap too narrow. HSE06 gives these bands a gap of 0.50 eV.", "The bands have a gap of 0.34 eV, against a gap of 0.58 eV without spin–orbit coupling.", "Within 0.3 eV of their top, the valence bands have maxima at R (2 valleys) and at X (2 valleys, 0.23 eV lower). Valleys with a barrier of under 15 meV between them count as one.", "A null Seebeck coefficient at one doping is where the Fermi level would lie over 0.5 eV beyond the gap, which wasn't calculated.", "The highest power factor is sought among the dopings of 10¹⁷ to 10²¹ per cm³ that give the coefficient the carriers' own sign, and leave the Fermi level within 0.5 eV of the gap. At 900 K it is still rising at one of those limits. At 300, 600 and 900 K its coefficient is under 100 μV/K in size, so the carriers' own conduction of heat would leave a poor thermoelectric."]}, "run_times": {"this_property": ["r²SCAN single point, 2 runs (4 atoms): 4 s (64 k-points) and 7 s (256 k-points) on 4 vCPUs (AMD EPYC).", "r²SCAN single point with band energies, 2 runs (4 atoms, 150 k-points): 6 s (bands at 4 k-points) and 10 s (bands at 90 k-points) on 4 vCPUs (AMD EPYC).", "r²SCAN+SOC single point with band energies, 2 runs (4 atoms, 150 k-points): 27 s (bands at 31 k-points) and 31 s (bands at 39 k-points) on 4 vCPUs (Intel Xeon).", "r²SCAN+SOC single point with band energies, 2 runs (4 atoms, 150 k-points): 8 s (bands at 105 k-points) and 11 s (bands at 90 k-points) on 16 vCPUs (AMD EPYC).", "BoltzTraP2, band interpolation and Boltzmann transport (4 atoms, 5 bands, 241 irreducible k-points): 7 s on 4 vCPUs (AMD EPYC).", "BoltzTraP2, band interpolation and search for valleys (4 atoms, 5 bands, 241 irreducible k-points): 6 s on 4 vCPUs (AMD EPYC).", "Together these used 12 vCPU-minutes."]}}